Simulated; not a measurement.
{"formula": "TiTa", "space_group": "P2_1/m", "property": "plasma frequency and Fermi velocity", "method": {"name": "r²SCAN", "program": "The DFT code and BoltzTraP2 26.3.1", "known_error": "In our tests on 28 metals, its plasma frequencies missed the measured ones by 13% in the median and were mostly too high, most of all in the magnets Fe and FeSn, at 1.7 and 2.6 times the measured."}, "notes": ["BoltzTraP2 interpolated the bands from 1943 irreducible k-points. The sums over the Fermi surface are at 300 K, without spin–orbit coupling. The plasma frequency is Drude's, unscreened. All electrons are taken to have one mean free path λ, which isn't calculated. Correlations that make electrons heavier are left out.", "These are the figures of the magnetic order that is given, and can change much with that order."], "caution": "Some of these results are doubtful; see the notes after them.", "structure": {"cell": {"a": 5.738, "b": 4.597, "c": 8.446, "beta": 108.69}, "sites": [["Ti", "2e", 0.0297, 0.25, 0.0844], ["Ti", "2e", 0.1249, 0.25, 0.755], ["Ti", "2e", 0.5306, 0.25, 0.0877], ["Ta", "2e", 0.2896, 0.25, 0.4178], ["Ta", "2e", 0.6235, 0.25, 0.7567], ["Ta", "2e", 0.7918, 0.25, 0.4231]], "relaxed_in": "r²SCAN", "starting_structure": "a calculated one from the Open Quantum Materials Database"}, "values": {"plasma_frequency_eV": 3.0, "rms_fermi_velocity_1e5_m_per_s": 2.41, "resistivity_times_mean_free_path_1e-16_ohm_m2": 14.7, "lowest_plasma_frequency_eV": 2.68, "highest_plasma_frequency_eV": 3.5, "resistivity_times_mean_free_path_along_best_axis_1e-16_ohm_m2": 11.8, "resistivity_times_mean_free_path_along_worst_axis_1e-16_ohm_m2": 16.9, "spin_polarisation_of_current_percent": 8}, "ground_state": {"method": "r²SCAN", "program": "dft", "energy_above_hull_meV_per_atom": 57, "magnetic_order": "ferrimagnetic", "kind_of_order_is_decided_in_this_method": false}, "notes_on_the_results": {"notes": ["The plasma frequency is 3.50 eV at 3° from the normal to the bc plane, 2.76 along b and 2.68 at 3° from c, with a root mean square of 3.00.", "The resistivity times λ is 11.8 × 10⁻¹⁶ Ω m² at 10° from the normal to the bc plane, 16.5 at 10° from c and 16.9 along b, with a harmonic mean of 14.7.", "The mean plasma frequency is 2.21 eV for the majority spin and 2.04 eV for the minority spin, which add in squares. In these sums the two spins have 0.57 and 0.47 states per eV and atom, with root-mean-square velocities of 2.40 and 2.43 × 10⁵ m/s. With one relaxation time, the current's spin polarisation is 8%, in favour of the majority spin.", "These figures aren't quite converged: between the two densest k-meshes that were used, the lowest, the middle and the highest plasma frequency differ by 0.07, 0.18 and 0.08 eV, and their root mean square by 3%.", "A check of the slopes at some points suggests that the interpolation makes the plasma frequency about 4% too low.", "The remaining notes are on the crystal's structure and ground state.", "Learned potentials relaxed some other structures of this formula and put them higher, and DFT didn't calculate them, so one may still be lower.", "The magnetic order is undecided, since the lowest states are too close to rank with confidence. DFT often gives a metal weak moments that the real one lacks, so this one's may not be real."]}, "run_times": {"this_property": ["r²SCAN single point with band energies, 11 runs (12 atoms, 420 k-points, spin-polarised): from 62 s (bands at 320 k-points) to 2.6 min (bands at 485 k-points) on 16 vCPUs, summing to 19 min.", "BoltzTraP2, band interpolation and Boltzmann transport, 4 runs (12 atoms, 27 bands): from 8 s (104 irreducible k-points) to 24 s (1,943 irreducible k-points) on 4 vCPUs (AMD EPYC), summing to 48 s.", "Together these used 5.1 vCPU-hours."]}}